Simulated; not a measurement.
{"formula": "Y3Rh9GeB2", "space_group": "P-3m1", "property": "plasma frequency and Fermi velocity", "method": {"name": "r²SCAN", "program": "The DFT code and BoltzTraP2 26.3.1", "known_error": "In our tests on 28 metals, its plasma frequencies missed the measured ones by 13% in the median and were mostly too high, most of all in the magnets Fe and FeSn, at 1.7 and 2.6 times the measured."}, "notes": ["BoltzTraP2 interpolated the bands from 1676 irreducible k-points. The sums over the Fermi surface are at 300 K, without spin–orbit coupling. The plasma frequency is Drude's, unscreened. All electrons are taken to have one mean free path λ, which isn't calculated. Correlations that make electrons heavier are left out.", "These are the figures of the magnetic order that is given, and can change much with that order."], "caution": "The crystal's structure or ground state is in some doubt; see the notes after the results.", "structure": {"cell": {"a": 6.045, "c": 7.483}, "sites": [["Y", "1a", 0, 0, 0], ["Y", "2d", "1/3", "2/3", 0.3357], ["Rh", "3e", 0.5, 0, 0], ["Rh", "6i", 0.1773, 0.8227, 0.6866], ["Ge", "1b", 0, 0, 0.5], ["B", "2d", "1/3", "2/3", 0.854]], "relaxed_in": "r²SCAN", "starting_structure": "a calculated one from the Alexandria database"}, "values": {"plasma_frequency_eV": 2.61, "rms_fermi_velocity_1e5_m_per_s": 2.63, "resistivity_times_mean_free_path_1e-16_ohm_m2": 22.1, "lowest_plasma_frequency_eV": 2.23, "highest_plasma_frequency_eV": 2.78, "resistivity_times_mean_free_path_along_best_axis_1e-16_ohm_m2": 19.8, "resistivity_times_mean_free_path_along_worst_axis_1e-16_ohm_m2": 29.0, "spin_polarisation_of_current_percent": -43}, "ground_state": {"method": "r²SCAN", "program": "dft", "energy_above_hull_meV_per_atom": 96, "magnetic_order": "ferromagnetic", "kind_of_order_is_decided_in_this_method": false}, "notes_on_the_results": {"notes": ["The plasma frequency is 2.78 eV in the ab plane and 2.23 along c, with a root mean square of 2.61.", "The resistivity times λ is 19.8 × 10⁻¹⁶ Ω m² in the ab plane and 29.0 along c, with a harmonic mean of 22.1.", "The mean plasma frequency is 1.39 eV for the majority spin and 2.21 eV for the minority spin, which add in squares. In these sums the two spins have 0.19 and 0.41 states per eV and atom, with root-mean-square velocities of 2.51 and 2.68 × 10⁵ m/s. With one relaxation time, the current's spin polarisation is 43%, in favour of the minority spin.", "The remaining notes are on the crystal's structure and ground state.", "The magnetic order is undecided, since the lowest states are too close to rank with confidence. DFT often gives a metal weak moments that the real one lacks, so this one's may not be real."]}, "run_times": {"this_property": ["r²SCAN single point with band energies, 13 runs (15 atoms, 448 k-points, spin-polarised): from 32 s (bands at 55 k-points) to 1.9 min (bands at 320 k-points) on 16 vCPUs, summing to 14 min.", "BoltzTraP2, band interpolation and Boltzmann transport, 5 runs (15 atoms, 18 bands): from 6 s (55 irreducible k-points) to 25 s (1,676 irreducible k-points) on 4 vCPUs (AMD EPYC), summing to 58 s.", "Together these used 3.8 vCPU-hours."]}}